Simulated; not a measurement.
{"formula": "Sc6Fe2Ge", "space_group": "Immm", "property": "magnetocrystalline anisotropy and orbital moments", "method": {"name": "r²SCAN with spin–orbit coupling, in the projected form, by second variation, summed by tetrahedra", "program": "dft", "known_error": "On 20 ferromagnetic metals in our tests, given their measured structures and orders, it had the measured easy direction for 16 and the anisotropy constant within a factor of two for 10, but another order can reverse its sign. r²SCAN has no unique form for spins that can tilt. On 60 random magnets with small cells, in the DFT code but with smearing, older PAW data and coarser k-meshes, the spin–orbit part in its multicollinear form, which we trust less, differed from the projected form's by a median of 21%, and had the other sign for 6. In the projected form, second variation came within 10% of self-consistent runs for 56 of the 58 of those that had both."}, "notes": ["These values belong to the calculated collinear order, which may well not be the real one, and another order would have others.", "The anisotropy is for 0 K, and includes the dipolar energy. We haven't tested the orbital moments against measurements.", "An element's sites are numbered as they come in the structure.", "The remaining notes are on the crystal's structure and ground state.", "r²SCAN puts the magnetic metals Cr, Fe and Co too low in energy beside many of their compounds, so one that has been made can seem unstable, most of all where that element is among its competing phases.", "r²SCAN can give a metal moments that are too large, or that the real one lacks, and can choose the wrong order."], "caution": "The crystal's structure or ground state is in some doubt; see the notes after the results.", "structure": {"cell": {"a": 8.917, "b": 8.772, "c": 9.186}, "sites": [["Sc", "8l", 0, 0.2945, 0.2411], ["Sc", "8m", 0.2046, 0, 0.1817], ["Sc", "8n", 0.2735, 0.3174, 0], ["Fe", "4g", 0, 0.1283, 0], ["Fe", "4i", 0, 0, 0.3834], ["Ge", "2b", 0, 0.5, 0.5], ["Ge", "2d", 0.5, 0, 0.5]], "relaxed_in": "r²SCAN", "starting_structure": "a calculated one from the Alexandria database"}, "values": {"anisotropy_constant_MJ_per_m3": 0.063, "anisotropy_energy_meV_per_magnetic_atom": 0.036, "easy_axis": "c", "hard_axis": "b", "direction_is_clear_of_the_k_point_error": true, "spin_magnetisation_T": 0.11, "orbital_moments_μB": {"spins along c": {"Sc1": 0.001, "Sc3": -0.005, "Fe1": 0.045, "Fe2": 0.042}, "spins along a": {"Sc1": -0.003, "Sc3": -0.001, "Fe1": 0.043, "Fe2": 0.041}}}, "ground_state": {"method": "r²SCAN", "program": "dft", "energy_above_hull_meV_per_atom": 98, "magnetic_order": "ferromagnetic", "kind_of_order_is_decided_in_this_method": false}, "notes_on_the_results": {"notes": ["Spin–orbit coupling is added to the collinear state by second variation. In r²SCAN the spin moments within atomic spheres are Sc1 −0.16, Sc2 −0.23, Sc3 −0.25, Fe1 2.07, Fe2 2.01 μB.", "The easiest direction is c. Spins along a cost 0.0355 meV per magnetic atom more, and along b, the hardest, 0.0375. The barrier between the first two is K = 0.063 MJ/m³, to within about 0.005 from the k-points and how they are summed.", "In meV per magnetic atom, the energy along a less that along c is made of +0.0058 from spin–orbit coupling in second variation with smearing, +0.0008 from removing the smearing and +0.0290 from the dipolar fields between the atoms (without a sample's shape). Half the change in each element's spin–orbit energy is Sc −0.0059, Fe +0.0148, Ge −0.0029. That splits what two elements cause together equally between them, and would add up to the first part if second order were exact.", "Orbital moments are means over a site's atoms, projected on orthogonalised (Löwdin) atomic orbitals, in second variation, and positive where parallel to the atom's spin.", "The anisotropy field 2|K|/M would be 1.47 T and the hardness 2.61, but no field, magnetic hardness or energy product is given as a value where μ₀M is under 0.2 T.", "The dipolar part is summed over the spin density of the run without spin–orbit coupling. It leaves out each atom's field on itself, taking an atom to be all the points that lie nearest to it. With touching spheres as the atoms, it would be +0.0329 meV per magnetic atom, in place of +0.0290.", "In its projected form, r²SCAN sees the spin density only along the direction that is being tested, so a tilt of the spins away from that direction has no exchange field.", "The finest k-mesh has 864 points. The directions' energies are summed on it by tetrahedra, which have no smearing but converge more slowly with the k-mesh. The density, the spin and orbital moments and the elements' shares have a Gaussian smearing of 0.1 eV. The PAW data and the cutoff, of 561 eV, are the defaults of the DFT code.", "The remaining notes are on the crystal's structure and ground state.", "The magnetic order is undecided, since the lowest states are too close to rank with confidence."]}, "run_times": {"this_property": ["r²SCAN single point (18 atoms, 108 k-points, spin-polarised): 48 s on 8 vCPUs (Intel Xeon).", "NumPy and SciPy, dipolar sum over the spin density: 14 s on 8 vCPUs (Intel Xeon).", "r²SCAN single point with force-theorem magnetic anisotropy, continued from the converged state (18 atoms, 108 k-points, 864-point k-mesh for the non-self-consistent bands, spin-polarised): 6.0 min on 8 vCPUs (Intel Xeon).", "Together these used 57 vCPU-minutes."]}}